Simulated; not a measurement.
{"formula": "RbCeCuSe3", "space_group": "Cmcm", "property": "refractive index and optical absorption", "method": {"name": "r²SCAN+rVV10 by independent particles, moved to HSE06's gap, without excitons, local fields, phonons or spin–orbit coupling", "program": "dft", "known_error": "In our tests on 54 crystals with direct gaps over 1.2 eV, it missed the refractive index measured below the gap by 3% on average, while Abbe numbers were about a quarter too high, and absorption near the edge was often only half the measured."}, "notes": ["The onsets share the error of HSE06's gap. In our three tests on gaps that end in an empty f level, HSE06 without spin–orbit coupling lay 0 to 1.1 eV above the measured optical gap.", "Coordinates of k are in the reciprocal axes of the conventional cell.", "The remaining notes are on the crystal's structure and ground state.", "r²SCAN leaves the 4f electron of trivalent Ce at the Fermi level, which can make an insulator a metal. A partly filled 4f shell has several states in r²SCAN, and a calculation can end in one that is up to 0.1 eV per atom above the lowest.", "r²SCAN+rVV10 puts Cu's and Ag's filled d levels too high, so such a compound's gap is typically 0.6 to 1.1 eV too narrow, and can close."], "caution": "Some of these results are doubtful; see the notes after them.", "values": {"refractive_index_at_long_wavelengths": 2.61, "electronic_permittivity": 6.79, "refractive_index_at_589_nm": 3.3, "refractive_index_at_589_nm_by_polarisation": {"along a": 3.47, "along b": 2.67, "along c": 3.69}, "birefringence_at_long_wavelengths": 0.459, "birefringence_at_589_nm": 1.018, "abbe_number": null, "onset_of_direct_absorption_at_1_per_μm_eV": 1.84, "onset_above_band_gap_eV": 0.2, "onset_of_direct_absorption_at_10_per_μm_eV": 2.08, "direct_absorption_at_589_nm_per_μm": 11, "efficiency_of_an_ideal_solar_cell_0.5_μm_thick_by_direct_absorption_percent": 22.8}, "structure": {"cell": {"a": 4.15, "b": 14.789, "c": 10.767}, "sites": [["Rb", "4c", 0, 0.2571, 0.25], ["Ce", "4a", 0, 0, 0], ["Cu", "4c", 0, 0.5346, 0.25], ["Se", "4c", 0, 0.9398, 0.25], ["Se", "8f", 0, 0.3752, 0.5626]], "relaxed_in": "r²SCAN+rVV10", "starting_structure": "a calculated one from the Alexandria database"}, "ground_state": {"method": "r²SCAN+rVV10", "program": "dft", "energy_above_hull_meV_per_atom": 0, "magnetic_order": "none"}, "notes_on_the_results": {"notes": ["Every transition is moved up by 1.00 eV, which makes the least direct gap 1.80 eV, as in HSE06. The band gap in HSE06 is 1.64 eV, and without phonons nothing is absorbed between the two.", "The transition across r²SCAN+rVV10's least direct gap, at the zone-boundary point k = (0, 1, 0), is weak: its Kane energy 2|p|²/m is 0.03 eV, as a mean over polarisations (0.00 along a, 0.01 along b and 0.09 along c). Several states lie at each end, and the Kane energy is summed over those at one end. The first transition at that point whose mean Kane energy is 1 eV or more lies 2.59 eV higher.", "Some polarisation reaches 1 per μm at 1.81 eV, and at 2.02 eV all of them do, a spread of 0.20 eV. By axis, it is first reached at 1.90 eV along a, 2.02 eV along b and 1.81 eV along c.", "Up to 9 eV, the mean ε₂, smoothed by 0.1 eV, has peaks of 6.7 at 2.5 eV, 7.7 at 4.8 eV, 6.8 at 7.5 eV and 6.9 at 8.7 eV.", "Light of 589 nm lies above the direct gap, so the index there is the real part of a complex one, which we haven't tested and which can change fast with the wavelength. The mean index doesn't rise from 656 nm to 486, where it is 3.21 and 2.86, so it has no Abbe number.", "Sunlight (AM1.5G) offers 24.5 mA/cm² above the band gap of 1.64 eV, of which a film 500 nm thick on a mirror, with no reflection at its front, absorbs 18.6 by direct transitions. With only the radiative loss of a perfect absorber with that gap, a film's efficiency would be 22.8%. That is as uncertain as the absorption near the edge.", "The shift exceeds the gap that it corrects, so the strength of the absorption near the edge is uncertain. r²SCAN+rVV10 misplaces the f levels of Ce, so the transitions from or to them are unreliable.", "Spin–orbit coupling, which is left out, narrows the band gap by 0.08 eV, and may move the onsets by as much.", "The remaining notes are on the crystal's structure and ground state.", "Its Ce comes out tetravalent, with no moment, which is doubtful in a compound without N, O, F or Cl: in our tests Ce was trivalent in all 30 such compounds that had a gap and a measured structure, though most of their formulas ask for that. So the real crystal, if it exists, may have moments on Ce, and then a narrower gap or none, whatever the method's usual error."]}, "run_times": {"this_property": ["HSE06 single point with band energies (12 atoms, 81 k-points, bands at 6 k-points): 4.9 min on 16 vCPUs (AMD EPYC).", "r²SCAN+rVV10 single point with independent-particle optics (12 atoms, 120 k-points, 60-point k-mesh for the optics, 172 bands, k·p interpolation between the k-points): 96 s on 4 vCPUs (Intel Xeon).", "r²SCAN+rVV10 single point with independent-particle optics (12 atoms, 120 k-points, 1 k-point for the optics, 43 empty bands): 97 s on 4 vCPUs (Intel Xeon).", "Together these used 91 vCPU-minutes."]}}